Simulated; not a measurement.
{"formula": "AlTa3N4", "space_group": "Pm-3m", "property": "vacancy", "of": {"defect": "Ta vacancy", "charge": 0}, "method": {"name": "r²SCAN supercell, relaxed in a fixed cell", "program": "dft", "known_error": "In 25 pure metals the vacancy's energy was 0.3 eV from the measured one on average and up to 1.1 eV off; no alloy or metallic compound was checked, and of magnetic compounds only two oxides, whose O vacancies were 0.3 and 0.9 eV too high."}, "notes": ["The values leave out spin–orbit coupling."], "values": {"formation_energy_with_its_atom_put_in_its_element_eV": null, "element_as": null, "change_of_net_moment_muB": null}, "structure": {"cell": {"a": 4.356}, "sites": [["Al", "1a", 0, 0, 0], ["Ta", "3c", 0, 0.5, 0.5], ["N", "1b", 0.5, 0.5, 0.5], ["N", "3d", 0.5, 0, 0]], "relaxed_in": "r²SCAN", "starting_structure": "an ordered model of a disordered alloy, made by putting other elements into a structure from the Materials Project or the Crystallography Open Database and relaxing it with the learned potential PET-OMat"}, "ground_state": {"method": "r²SCAN", "program": "dft", "energy_above_hull_meV_per_atom": 570, "magnetic_order": "none"}, "notes_on_the_results": {"notes": ["Its energy isn't settled. The crystal itself has a lower form, into which the defect lets it relax. With the atom put back, the supercell of 72 atoms relaxes to 147 meV per atom under the crystal, or 10.62 eV in all. There N has moved furthest, by 0.61 Å, and to within 0.1 Å the space group is P-1. In a supercell of 72 atoms that repeats every 9.7 Å, the calculation gave −2.06 eV for the vacancy, against bcc Ta (space group Im-3m). The vacancy is set against the supercell relaxed without it, which lies 10.62 eV under the undistorted crystal. A lone vacancy's energy in this crystal may be very different, so nothing here counts as a value. A learned potential (PET-OMat) finds the crystal itself ready to distort, as DFT does, so DFT started from the undistorted crystal. Other minima weren't looked for, and one may be lower."]}, "run_times": {"this_property": ["The learned potential PET-OMat, relaxations of a supercell with a vacancy (71 atoms, 1 defect position): 36 s on 16 vCPUs (AMD EPYC).", "r²SCAN relaxation in a fixed cell, 2 runs (3×3×3 k-mesh): 65 s (72 atoms, 10 steps) and 2.2 min (71 atoms, 19 steps) on 16 vCPUs (AMD EPYC).", "r²SCAN single point, 5 runs: from 24 s (8 atoms, 1,944 k-points) to 2.8 min (72 atoms, 6×6×6 k-mesh) on 16 vCPUs (AMD EPYC), summing to 7.2 min.", "r²SCAN single point (8 atoms, 243 k-points): 15 s on 4 vCPUs (AMD EPYC).", "Together these used 3.0 vCPU-hours.", "Its runs, timed or not, include those on the perfect crystal, but not any shared ones behind its element's energy."]}}